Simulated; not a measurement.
{"formula": "Pb2CuO2IBr", "space_group": "Cm", "property": "magnetic ground state among collinear orders", "method": {"name": "r²SCAN+rVV10", "program": "dft", "known_error": "On insulators without a U in our tests, it told rightly whether a magnet has a net moment or is an antiferromagnet in 124 of 135, missed measured ordered moments by 0.4 μB on average, and gave an order to 9 of 22 that really have none. Its competing phases and elements may have used any of our builds. Put on one zero, their energies agreed within 0.13 meV per atom in nine of ten, but about one magnetic run in fifty ended in another state."}, "notes": ["The moments are spins alone, and a site's is that within a sphere whose radius is about 0.4 of its atom's shortest bond.", "A label such as O1 counts that element's sites, in the structure's order.", "The values with spin–orbit coupling rest on a further run, with no atom moved and the spins started along c. All the others leave it out.", "r²SCAN binds monovalent Cu in oxides too weakly against divalent Cu and the metal, by about 0.1 eV for each Cu atom in our test against measurement. So it makes Cu₂O unstable against CuO and Cu, though the real one is stable. r²SCAN binds monovalent Cu in halides too weakly against divalent Cu and the metal, by 0.3 to 0.5 eV for each Cu atom in our tests against measurement. So it makes the real CuCl, CuBr and CuI unstable, and halides with less Cu too stable.", "The ground state's two gaps alone don't show whether spin–orbit coupling has inverted the bands.", "Without a U, the gap in r²SCAN+rVV10 of a compound with moments on an open d shell can be several times too narrow.", "With spin–orbit coupling a gap in r²SCAN+rVV10 is usually too narrow, unless the bands are inverted, so it needn't be nearer the real one than the gap without."], "caution": "Some of these results are doubtful; see the notes after them.", "structure": {"cell": {"a": 11.743, "b": 3.9, "c": 7.964, "beta": 122.03}, "sites": [["Pb", "2a", 0, 0, 0], ["Pb", "2a", 0.3867, 0, 0.5522], ["Cu", "2a", 0.1922, 0, 0.7701], ["O", "2a", 0.0153, 0, 0.7169], ["O", "2a", 0.3713, 0, 0.8322], ["I", "2a", 0.7632, 0, 0.0932], ["Br", "2a", 0.6312, 0, 0.4853]], "relaxed_in": "r²SCAN+rVV10", "starting_structure": "a calculated one from the Open Quantum Materials Database"}, "values": {"magnetic_order": "antiferromagnetic", "kind_of_order_is_decided_in_this_method": true, "net_moment_μB_per_formula_unit": 0.0, "site_moments_μB": {"Cu": [0.54, -0.54], "O1": [0.06, -0.06], "O2": [0.06, -0.06], "I": [0.04, -0.04], "Br": [0.03, -0.03]}, "with_spin_orbit": {"sizes_of_spin_moments_μB": {"Cu": 0.53}}, "without_it_on_the_same_k_points": {"sizes_of_spin_moments_μB": {"Cu": 0.54}}, "list_of_orders": [{"order": "the ground state's order (spins opposed in all of the Cu–Cu pairs at 3.92 Å, half at 6.18 Å and half at 7.20 Å)", "energy_meV_per_magnetic_atom": -11.6}, {"order": "spins opposed in none of the Cu–Cu pairs at 3.92 Å, none at 6.18 Å and all at 7.20 Å", "energy_meV_per_magnetic_atom": -8.4}, {"order": "spins opposed in none of the Cu–Cu pairs at 3.92 Å, all at 6.18 Å and all at 7.20 Å", "energy_meV_per_magnetic_atom": -5.9}, {"order": "spins opposed in none of the Cu–Cu pairs at 3.92 Å, all at 6.18 Å and none at 7.20 Å", "energy_meV_per_magnetic_atom": -3.6}, {"order": "parallel spins", "energy_meV_per_magnetic_atom": 0}]}, "ground_state": {"method": "r²SCAN+rVV10", "program": "dft", "energy_above_hull_meV_per_atom": 43}, "notes_on_the_results": {"notes": ["By their coarse meshes of k-points, the list's energies can be several meV off.", "Spins are opposed in all of the Cu–Cu pairs at 3.90 Å. The spins form alternating (1 1 −1) layers, 3.5 Å apart.", "This is the lowest state found from six collinear starts. The list's distances and energies, per Cu, are from rougher runs with fewer k-points, on the structure relaxed from parallel spins. With the two compared states relaxed and with the full k-points, this state lies 14.3 meV per Cu below parallel spins. The list leaves out the state without moments, which lies at +193. In the list, the state at 0 is a metal.", "In its magnetic order, a distortion strains the crystal by up to 1.8% and shifts atoms by up to 0.08 Å, which is averaged out in the structure that is given."]}}